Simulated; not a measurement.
{"formula": "La3Mg4Zn4", "space_group": "Immm", "property": "magnetic moments under pressure", "method": {"name": "r²SCAN, from cells of slightly less and more volume with the shape and atoms relaxed, at 0 K", "program": "dft", "known_error": "In our tests of r²SCAN on three strongly magnetic metals, the net moment's fall with pressure was within 12% of the measured one in two of them, but three times too small in YFe₂, and in 29 crystals whose d ln m/d ln V was 1 or more, another meta-GGA found no magnetic order in half, and typically differed by a factor of two in the rest."}, "notes": ["The remaining notes are on the crystal's structure and ground state.", "r²SCAN can give a metal moments that are too large, or that the real one lacks, and can choose the wrong order."], "values": {"log_moment_slope_with_log_volume": 5.06, "hydrostatic_bulk_modulus_GPa": 45.7}, "structure": {"cell": {"a": 4.557, "b": 7.82, "c": 14.888}, "sites": [["La", "2a", 0, 0, 0], ["La", "4j", 0.5, 0, 0.3893], ["Mg", "8l", 0, 0.3088, 0.3233], ["Zn", "4h", 0, 0.1914, 0.5], ["Zn", "4i", 0, 0, 0.2269]], "relaxed_in": "r²SCAN", "starting_structure": "a calculated one from the Alexandria database"}, "ground_state": {"method": "r²SCAN", "program": "dft", "energy_above_hull_meV_per_atom": 55, "magnetic_order": "antiferromagnetic"}, "notes_on_the_results": {"notes": ["With 2% less and more volume (steps of 0.02 in ln V), and the shape and atoms relaxed, in the same magnetic order, the pressure changes by +0.96 and −0.87 GPa, which is a bulk modulus of 45.7 GPa. Each 1% of volume changes a by 0.09%, b by 0.45% and c by 0.47%.", "The integral of the spin density's size, which is 0.10 μB per atom, changes by −10.04% when squeezed and by +10.22% when stretched, so d ln m/d ln V is 5.06."]}, "run_times": {"this_property": ["r²SCAN relaxation in a fixed cell, 9 runs (22 atoms, 225 k-points, spin-polarised): from 1.8 min to 9.0 min (both of those: 4 steps) on 16 vCPUs, summing to 42 min."]}}